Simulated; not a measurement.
{"formula": "BaSr2Al2Sn2", "space_group": "Immm", "property": "plasma frequency and Fermi velocity", "method": {"name": "r²SCAN", "program": "The DFT code and BoltzTraP2 26.3.1", "known_error": "In our tests on 28 metals, its plasma frequencies missed the measured ones by 13% in the median and were mostly too high, most of all in the magnets Fe and FeSn, at 1.7 and 2.6 times the measured."}, "notes": ["BoltzTraP2 interpolated the bands from 420 irreducible k-points. The sums over the Fermi surface are at 300 K, without spin–orbit coupling. The plasma frequency is Drude's, unscreened. All electrons are taken to have one mean free path λ, which isn't calculated. Correlations that make electrons heavier are left out."], "structure": {"cell": {"a": 4.537, "b": 5.131, "c": 19.993}, "sites": [["Ba", "2a", 0, 0, 0], ["Sr", "4j", 0.5, 0, 0.1829], ["Al", "4i", 0, 0, 0.4357], ["Sn", "4j", 0.5, 0, 0.3578]], "relaxed_in": "r²SCAN", "starting_structure": "a calculated one from the Open Quantum Materials Database"}, "values": {"plasma_frequency_eV": 2.19, "rms_fermi_velocity_1e5_m_per_s": 4.48, "resistivity_times_mean_free_path_1e-16_ohm_m2": 48.0, "lowest_plasma_frequency_eV": 0.79, "highest_plasma_frequency_eV": 2.81, "resistivity_times_mean_free_path_along_best_axis_1e-16_ohm_m2": 28.3, "resistivity_times_mean_free_path_along_worst_axis_1e-16_ohm_m2": 346}, "ground_state": {"method": "r²SCAN", "program": "dft", "energy_above_hull_meV_per_atom": 0, "magnetic_order": "none"}, "notes_on_the_results": {"notes": ["The plasma frequency is 2.81 eV along a, 2.44 along b and 0.79 along c, with a root mean square of 2.19. On their own k-mesh, these sums have 0.31 states per eV and atom at the Fermi level.", "The resistivity times λ is 28.3 × 10⁻¹⁶ Ω m² along a, 41.2 along b and 346 along c, with a harmonic mean of 48.0."]}, "run_times": {"this_property": ["r²SCAN single point with band energies (7 atoms, 240 k-points, bands at 62 k-points): 26 s on 4 vCPUs (AMD EPYC).", "r²SCAN single point with band energies, 4 runs (7 atoms, 240 k-points): from 12 s to 15 s (both of those: bands at 320 k-points) on 16 vCPUs (AMD EPYC), summing to 53 s.", "BoltzTraP2, band interpolation and Boltzmann transport, 3 runs (7 atoms, 3 bands): from 2 s (62 irreducible k-points) to 3 s (420 irreducible k-points) on 4 vCPUs (Intel Xeon), summing to 7 s.", "Together these used 16 vCPU-minutes."]}}